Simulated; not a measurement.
{"formula": "EuCuIn4", "space_group": "Cmcm", "property": "surface energy and work function", "of": {"face": "(0 1 0)", "terminations": ["In, with Eu at 0.80 Å beneath it as cut", "2 In, with In at 1.23 Å beneath it as cut"]}, "method": {"name": "r²SCAN on a slab", "program": "dft", "known_error": "In our r²SCAN tests on four faces of Fe and Ni, work functions were 0.25 to 1.0 eV too low, and Fe's mean surface energy matched measurement; other magnets' are untested."}, "notes": ["The slab was started in the crystal's magnetic order, and no other was tried at the face.", "The surface stress is rough: in our test on one face of a metal, it went from 0.8 to 1.9 N/m with the mesh and the thickness.", "The moments are sizes, for each element's outermost atoms, however deep those lie. Each is within a sphere whose radius is about 0.4 of its atom's shortest bond, so a change in that bond at the face changes the value by that alone.", "The cut breaks 18.1 Eu–In (3.25 to 3.54 Å) and 18.1 In–In (3.15 to 3.18 Å) bonds per nm², for the two new faces together.", "The slab's two sides differ, so its energy and stress are their means, and any pair of numbers is in the order of the terminations.", "The slab is bare and stoichiometric. A learned potential (PET-OMat) chose its cut and starting positions, from which r²SCAN relaxed it, with its middle held. A reconstruction may have been missed, and no other thickness was tried.", "The remaining notes are on the crystal's structure and ground state.", "r²SCAN puts Eu's filled 4f levels too high, which narrows the gap of a compound of divalent Eu or closes it, and its volume can be 5% too small.", "r²SCAN can choose the wrong magnetic order in a metal."], "structure": {"cell": {"a": 4.501, "b": 16.994, "c": 7.363}, "sites": [["Eu", "4c", 0, 0.3807, 0.25], ["Cu", "4c", 0, 0.7268, 0.25], ["In", "4a", 0, 0, 0], ["In", "4c", 0, 0.5721, 0.25], ["In", "8f", 0, 0.186, 0.0488]], "relaxed_in": "r²SCAN", "starting_structure": "a measured one from the Crystallography Open Database", "slab": {"atoms": 48, "thickness_A": 17.0, "surface_cell": {"a": 8.63, "b": 8.63, "gamma": 117.1}}}, "values": {"mean_surface_energy_J_per_m2": 0.74, "work_function_eV": [3.76, 4.09], "mean_tensile_surface_stress_averaged_over_directions_N_per_m": 0.9, "outer_atoms_move_out_from_slab_middle_A": [{"In": 0.08}, {"In": -0.14}], "moment_within_spheres_of_topmost_atoms_μB": [{"Eu": 6.94}, {"Eu": 6.91}], "their_moment_within_spheres_in_the_crystal_μB": [{"Eu": 6.86}, {"Eu": 6.86}]}, "ground_state": {"method": "r²SCAN", "program": "dft", "energy_above_hull_meV_per_atom": 0, "magnetic_order": "antiferromagnetic"}, "notes_on_the_results": {"notes": ["Another cut of this face gives 0.71 J/m², as the mean of its two sides.", "Another cut of this face gives 0.8 J/m²."]}, "run_times": {"this_property": ["The learned potential PET-OMat, first guess at the structure, which DFT may not use (24 atoms): 10 s on 4 vCPUs (Intel Xeon).", "The learned potential PET-OMat, screening and relaxations of candidate slabs, 3 runs (at most 96 atoms): from 62 s (1 face) to 4.2 min (12 faces) on 16 vCPUs (Intel Xeon), summing to 6.3 min.", "r²SCAN relaxation in a fixed cell, 7 runs (spin-polarised, cell with vacuum): from 2.8 min (48 atoms, 20 k-points, 5 steps) to 8.0 min (48 atoms, 25 k-points, 5 steps) on 16 vCPUs, summing to 39 min.", "r²SCAN single point, 10 runs (spin-polarised): from 2.6 min (24 atoms, 392 k-points) to 9.2 min (48 atoms, 42 k-points, cell with vacuum) on 16 vCPUs, summing to 64 min.", "Together these used 29 vCPU-hours.", "These runs were for 7 cuts of its faces together."]}}